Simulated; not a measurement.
{"formula": "CuNbS3", "space_group": "Pnma", "property": "point defect", "of": {"defect": "V on Nb's site"}, "method": {"name": "r²SCAN supercell at one k-point, searched from several starting structures in PBEsol, corrected for its size, and set against HSE06's band edges", "program": "VASP 6.6.1, with our DFT code for the band edges and the permittivity, and pydefect 0.10.1 for the correction", "known_error": "Twenty-nine levels of Ti to Cu, nearly all in tetrahedral semiconductors, were 0.2 eV from measured ones on average, but both in gaps of over 3.5 eV were 0.8 too high; formation energies were 0.5 eV off for Schottky and Frenkel pairs, nearly all in halides, and a like calculation of neutral oxygen vacancies was 0.8 eV off."}, "notes": ["Charges from +2 to −2 were calculated, in a supercell of 60 atoms whose images lie 9.5 Å apart. There, at one mean-value k-point, away from Γ, VASP relaxed 24 defect structures with PBEsol, and then, with r²SCAN, the best at each charge that the defect held. A relaxation stops, often at its first step in the second functional, once it is predicted to gain under 4 meV more in the first or 8 meV in the second, and that gain is counted. One that runs out of steps may have up to 50 meV left. The size correction (after Kumagai and Oba) uses a static permittivity of 9 to 55 by axis, from our DFT code's perturbation theory with r²SCAN. That functional gives this crystal a direct gap of only 0.54 eV, so the permittivity is a rough one, from a coarse k-mesh that avoids the points of high symmetry.", "Where V has a partly filled d or f shell, its levels are less sure, since r²SCAN misplaces such a shell.", "An electron that might trap itself beside it wasn't sought. Only the nearest neighbours are listed, so longer bonds may be left out.", "The remaining notes are on the crystal's structure and ground state.", "r²SCAN puts Cu's and Ag's filled d levels too high, so such a compound's gap is typically 0.6 to 1.1 eV too narrow, and can close."], "values": {"host_band_gap_eV": 1.01, "stable_charges": [0, -1], "transition_levels": [{"charges": "0/-1", "above_valence_band_eV": 0.73, "below_conduction_band_eV": 0.28}], "formation_energy_with_fermi_level_at_valence_band_top_eV": {"+2": 1.1, "+1": 1.37, "0": 0.6, "-1": 1.33}, "formation_energy_with_fermi_level_in_mid_gap_eV": 0.6, "growth_for_these_energies": {"favours_the_defect": "most", "chemical_potentials_from_elements_at_0_K_eV": {"V": -3.17, "Nb": -3.42}, "in_equilibrium_with": ["solid NbS₃ from the Materials Project", "solid Cu₃VS₄ from the Materials Project", "solid Nb₄VS₈ from the Materials Project"]}, "unpaired_electrons": {"0": 0, "-1": 1}, "capture_of_a_carrier": {"charge_before": -1, "captures": "hole", "zero_phonon_line_eV": 0.73, "relaxation_energy_eV": 0.17, "mean_phonon_energy_meV": 34, "huang_rhys_factor": 5.0, "classical_barrier_to_nonradiative_capture_eV": 0.46, "emission_peak_if_radiative_eV": 0.56, "emission_width_at_300_K_eV": 0.24}}, "structure": {"cell": {"a": 9.542, "b": 3.512, "c": 11.926}, "sites": [["Cu", "4c", 0.2287, 0.25, 0.2132], ["Nb", "4c", 0.3944, 0.25, 0.8657], ["S", "4c", 0.277, 0.25, 0.3988], ["S", "4c", 0.4182, 0.25, 0.0986], ["S", "4c", 0.4157, 0.25, 0.6748]], "relaxed_in": "r²SCAN", "starting_structure": "a calculated one from the Open Quantum Materials Database"}, "ground_state": {"method": "r²SCAN", "program": "our DFT code", "energy_above_hull_meV_per_atom": 0, "magnetic_order": "none"}, "notes_on_the_results": {"notes": ["Aligned by the mean electrostatic potential, HSE06's valence-band top lies 0.43 eV below r²SCAN's, and its conduction-band bottom 0.09 eV above r²SCAN's, whose gap is 0.50 eV with the supercell's settings. Unless it is said below, a deep level stays put while those edges move, so its depth changes by that edge's shift.", "No positive state was found to be stable in the gap (though the crossing (+2/0) lies only 0.25 eV inside the valence band).", "At a charge of 0, it has 6 S at 2.15 to 2.76 Å and 2 Cu at 2.75 Å, where Nb had 6 S at 2.29 to 2.79 Å and 2 Cu at 2.79 Å. At a charge of −1, with one unpaired electron and 76% of the atoms' spin on one V, it has 6 S at 2.18 to 2.76 Å and 2 Cu at 2.80 Å, where Nb had 6 S at 2.29 to 2.79 Å and 2 Cu at 2.79 Å.", "At a charge of +2 it or the atoms near it can rearrange, but the best such structure that was found misses being stable by 0.50 eV where it comes nearest: it has 5 S at 2.19 to 2.44 Å and 1 Cu at 2.81 Å, where Nb had 6 S at 2.29 to 2.79 Å and 2 Cu at 2.79 Å (of which 1 Cu is now 4.00 Å away and 1 S is now 2.74 Å away), and lies 0.7 Å off the site, and one S atom has moved 0.9 Å towards the defect's site, and two S have formed a bond of 2.25 Å.", "At a charge of −1 the defect can capture a hole from the valence-band top, which frees 0.73 eV. The atoms then move, by 1.2 amu^½ Å in mass-weighted distance, and give 0.17 eV to phonons, so the emission peaks at 0.56 eV. Of that relaxation, 0.08 eV is the correction for the cell's size, mostly for the ions' polarisation beyond it. The motion and its forces are only those within the cell. By the forces that set off that motion, the phonons' mean energy is 34 meV, and so the Huang–Rhys factor is 5.0. That makes the band 0.18 eV wide at half its height in the cold, and 0.24 eV at 300 K. The two states' parabolas cross 0.46 eV up, which is the classical barrier to capture without light. Any error in HSE06's gap passes into these energies. Stiff modes rule the phonons' mean energy, so the Huang–Rhys factor is a lower bound. This isn't the light of a transition within V's own d or f shells, which wasn't calculated. In our tests in GaN, this method's emission peaks were 0.15 to 0.9 eV too low."]}, "run_times": {"this_property": ["Our DFT code, r²SCAN single point (20 atoms, 24 k-points): 18 s on 4 vCPUs (Intel Xeon).", "Our DFT code, HSE06 single point with band energies (20 atoms, 48 k-points, bands at 3 k-points): 2.5 min on 32 vCPUs (Intel Xeon).", "Our DFT code, r²SCAN single point with band energies (20 atoms, 48 k-points, bands at 4 k-points): 21 s on 4 vCPUs (Intel Xeon).", "Our DFT code, r²SCAN DFPT permittivity and Born charges with their ground state (20 atoms, 24 k-points): 5.8 min on 16 vCPUs (Intel Xeon).", "Our DFT code, r²SCAN DFPT Γ-point phonons with their ground state (20 atoms, 24 k-points): 45 min on 16 vCPUs (Intel Xeon).", "pydefect, finite-size charge corrections, 23 runs: 2 to 3 s each on 4 vCPUs (AMD EPYC), summing to 53 s.", "Its runs, timed or not, include those on the perfect crystal, and any on an element, but not those behind its hull of competing phases."]}}